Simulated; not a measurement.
{"formula": "RbNaIn2Br6", "space_group": "R3", "property": "band gap", "method": {"name": "HSE06, without phonons or spin–orbit coupling, but for the values that name the coupling", "program": "dft", "known_error": "In our tests on 31 oxides and halides of Zn, Cd, Ga, In, Ge, Sn or Sb, HSE06's gap was nearly always narrower than the measured one, by 0.55 eV on average."}, "notes": ["Coordinates of k are in the reciprocal axes of the conventional cell."], "caution": "The crystal's structure or ground state is in some doubt; see the notes after the results.", "values": {"band_gap_eV": 2.09, "gap_type": "indirect", "valence_top_at": "zone-boundary point k = (0, 0.5, 1)", "conduction_bottom_at": "zone-boundary point k = (0.5, 0, 0.5)", "least_direct_gap_eV": 2.37, "least_direct_gap_at": "zone-boundary point k = (0.5, 0, 0.5)", "band_gap_with_spin_orbit_eV": 2.09}, "structure": {"cell": {"a": 8.004, "c": 18.543}, "sites": [["Rb", "3a", 0, 0, 0], ["Na", "3a", 0, 0, 0.4467], ["In", "3a", 0, 0, 0.2399], ["In", "3a", 0, 0, 0.7474], ["Br", "9b", 0.0397, 0.4333, -0.0043], ["Br", "9b", 0.0614, 0.6795, 0.8257]], "relaxed_in": "r²SCAN+rVV10", "starting_structure": "a calculated one from the Alexandria database"}, "ground_state": {"method": "r²SCAN+rVV10", "program": "dft", "energy_above_hull_meV_per_atom": 64, "band_gap_eV": 1.67, "magnetic_order": "none"}, "notes_on_the_results": {"notes": ["Spin–orbit coupling doesn't change the gap in r²SCAN on this structure, and so is taken not to change HSE06's.", "The remaining notes are on the crystal's structure and ground state.", "The crystal's relaxation moved far from the starting structure."]}, "run_times": {"this_property": ["HSE06 single point with band energies (10 atoms, 3×3×3 k-mesh, bands at 3 k-points): 53 s on 16 vCPUs (Intel Xeon).", "r²SCAN single point, 2 runs (10 atoms): 8 s (3×3×3 k-mesh) and 20 s (5×5×5 k-mesh) on 4 vCPUs (Intel Xeon).", "r²SCAN single point with band energies, 2 runs (10 atoms, 3×3×3 k-mesh): 27 s (bands at 45 k-points) and 32 s (bands at 48 k-points) on 4 vCPUs (Intel Xeon).", "r²SCAN+SOC single point with band energies (10 atoms, 3×3×3 k-mesh, with a search for the band edges over many further k-points): 18 s on 16 vCPUs (AMD EPYC).", "Together these used 25 vCPU-minutes.", "Of these, the runs added for a study of the band edges with spin–orbit coupling (methods run: r²SCAN, r²SCAN+SOC) used 11 vCPU-minutes.", "A calculation may also rest on runs that weren't added for it."]}}